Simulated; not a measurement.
{"formula": "Sr2RuO4", "space_group": "I4/mmm", "property": "magnetic ordering temperature, exchange couplings and magnons", "method": {"name": "r²SCAN linear response, with a classical Monte Carlo", "program": "The DFT code and UppASD 6.0.2"}, "notes": ["These values belong to the calculated collinear order, which may well not be the real one, and another order would have others.", "The spins are turned slightly, with all the electrons free to relax, and the energy is mapped on E = −Σ J e·e over pairs of unit vectors, so a positive J favours parallel spins.", "The model leaves out anisotropy, which can hold a collinear order against a small gain.", "The Curie–Weiss temperature is much rougher than an ordering temperature, and can have the wrong sign where couplings compete.", "A coupling's neighbours are the number of such pairs that an atom of its first site has, on average.", "An element's sites are numbered as they come in the structure.", "The remaining notes are on the crystal's structure and ground state.", "Without a U, r²SCAN can turn an insulating oxide or halide with moments into a metal.", "r²SCAN can give a metal moments that are too large, or that the real one lacks, and can choose the wrong order."], "caution": "Some of these results are doubtful; see the notes after them.", "structure": {"cell": {"a": 3.89, "c": 12.691}, "sites": [["Sr", "4e", 0, 0, 0.3538], ["Ru", "2a", 0, 0, 0], ["O", "4c", 0, 0.5, 0], ["O", "4e", 0, 0, 0.1618]], "relaxed_in": "r²SCAN", "starting_structure": "a measured one from the Crystallography Open Database"}, "values": {"curie_temperature_K": null, "mean_field_temperature_K": null, "curie_weiss_temperature_K": 338, "model_keeps_the_order": false, "magnon_bandwidth_meV": null, "mean_spins_with_what_they_induce_μB": {"Ru": 2.0}, "chief_couplings": [{"pair": "Ru–Ru", "distance_Å": 3.89, "neighbours": 4, "J_meV": 44.3}, {"pair": "Ru–Ru", "distance_Å": 5.5, "neighbours": 4, "J_meV": -8.9}, {"pair": "Ru–Ru", "distance_Å": 6.92, "neighbours": 8, "J_meV": 0.28}, {"pair": "Ru–Ru", "distance_Å": 7.78, "neighbours": 4, "J_meV": -21.5}, {"pair": "Ru–Ru", "distance_Å": 8.7, "neighbours": 8, "J_meV": 3.6}]}, "measured": ["Measurements find no magnetic order (quoted by Huang and Jeng, Scientific Reports, 2020)."], "ground_state": {"method": "r²SCAN", "program": "dft", "energy_above_hull_meV_per_atom": 0, "magnetic_order": "ferromagnetic", "kind_of_order_is_decided_in_this_method": false}, "notes_on_the_results": {"notes": ["An oxide or a halide without a gap is often a false metal, whose couplings can be far from the real crystal's.", "In this calculation it is a metal. The moment on O1 (0.23 μB) counts as induced, and not as a spin. Induced moments are by Hirshfeld's partitioning.", "All of one atom's couplings add up to: Ru +87.3 meV. The model fades them out between 12 and 24 Å, and each sum is of the faded ones, though the chief couplings are given whole.", "Cooled in UppASD, the model ends in a spiral or canted state, 12 meV per spin below this order. That gain is 21.9% of the cooled state's energy. In that state the Ru–Ru pairs at 3.89 Å that are parallel in this order have a mean cosine of +0.42, and the Ru–Ru pairs at 7.78 Å that are parallel in this order have a mean cosine of −0.65.", "In a classical Monte Carlo (UppASD) the cooled state orders at 121 K, against 431 K in mean field. Since that state isn't the collinear order that was calculated, neither of its temperatures is given as a value. Couplings from small turns may not hold so far from the calculated order, so they suggest only that turning some spins would lower it. In one direction its order has next to no stiffness, since its layers or chains are hardly coupled or since couplings cancel, and a lone layer or chain of such spins never quite orders. So the Monte Carlo's figure is only an estimate: the temperature at which the order spreads across the finite sample that was simulated, or across one of its layers. Whether and where the real crystal orders would depend on its anisotropy and on quantum fluctuations, which are left out.", "The response is on a k-mesh of 1,125 points, with a smearing of 0.1 eV.", "A metal's distant couplings converge slowly. In our test on 142 metals of up to 16 atoms, by the force theorem, a k-mesh 1.5 times as fine, with the couplings faded out by 36 Å, changed the mean-field temperature by a median 1%. It changed those stiffnesses and magnon speeds that we would give as values by a median 3%, and one in ten by over 14%, and it reversed the order's stability against small turns in 9 of the metals.", "The remaining notes are on the crystal's structure and ground state.", "The magnetic order is undecided, since the lowest states are too close to rank with confidence.", "The Ru ions lie on a symmetry axis and, by a rough count from the net moment, may have their d level partly filled, and no run started from a Jahn–Teller distortion that alternates from ion to ion. So r²SCAN could have missed a gap that needs such a distortion, or an order of the orbitals or charges.", "The ground state leaves out spin–orbit coupling, which is strong on Ru, and can change or remove the moments, and with them the order and any gap."]}, "run_times": {"this_property": ["r²SCAN single point (7 atoms, 147 k-points, spin-polarised, light settings): 7 s on 4 vCPUs (AMD EPYC).", "r²SCAN single point with exchange couplings (7 atoms, 1,125 k-points, spin-polarised): 3.2 min on 4 vCPUs (Intel Xeon).", "UppASD, classical Heisenberg Monte Carlo temperature scan with the model's ground state (1 spin and 305 couplings per cell, supercells of some thousands of spins): 8.7 min on 2 vCPUs (AMD EPYC).", "Together these used 30 vCPU-minutes."]}}